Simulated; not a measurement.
{"material": "YGa on Ge(111)", "family": "metallic compounds on silicon and germanium", "design": {"semiconductor": "Ge", "face": "(111)", "contact": "YGa"}, "name": "YGa on Ge(111)", "semiconductor": "Ge", "semiconductor_face": "(111)", "contact": "YGa", "contact_structure": "relaxed from COD 2310244", "contact_space_group": "Cmcm", "spin": "none, so any magnetic order is left out", "terminating_element": null, "segregated_element": null, "method": "Periodic cells of alternating semiconductor and contact, each with two interfaces and its own orientation of the contact, which takes the strain. The learned potential PET-MAD chose each cell's endings and arrangement. Our DFT code then relaxed all but the semiconductor's middle in r²SCAN (PAW, 480 eV). A barrier joins r²SCAN's Fermi level to the bulk's HSE06 band edges through the electrostatic potential in that middle, with spin–orbit coupling in the valence edge. It and the interface energy are means of the cell's two interfaces. The interface energy is against the bulk semiconductor and the strained contact, whose strain energy is the learned potential's, at the chemical potentials given, which are in the middle of any range that is left free, and against the pure element for any added atoms. That with no reservoir has each cell at the potentials that favour it least, of those that the two crystals allow. A relaxation has settled once its forces are under 0.12 eV/Å and the next step promises under 0.03 eV, or once they are under 0.35 eV/Å and two steps have gained under 0.03 eV.", "check_against_measurements": {"summary": "This method failed its comparison with measurements on such contacts. Against published barriers of 12 compound contacts on Si and Ge, half of them sputtered nitrides and most with one reading, it was 0.30 eV off (root mean square). The difference between two contacts was 0.36 eV off, which is worse than the 0.26 eV of predicting none, and had the right sign in only 7 of 18 pairs that differ by 0.2 eV or more. Three of the nitrides, including the worst miss, had an amorphous layer at the interface, which the calculation lacks, but it fails without them too. SiGe and interface energies are unchecked. So these values are this method's, and aren't known to be a real contact's.", "properties": {}}, "known_limit": "In the comparison with measurements, six of the seven contacts on Ge whose electron barriers were calculated under 0.35 eV measure 0.49 to 0.60 eV. So a low calculated electron barrier on Ge, or a high one for holes, is probably not a real contact's.", "notes": ["every interface is clean and at 0 K; the search lets the outer 3 to 4 Å of each crystal mix, which for a reactive metal can take up most or all of the contact, as that may be only 11 Å thick", "the search is short and can miss the lowest arrangement, and the barriers have no image lowering or band bending", "the k-mesh is shifted to leave out the zone's centre, so states at a band's very edge aren't sampled; a negative barrier means that the Fermi level lies in the band, and its size is rough", "VASP supplied the band edges' small steps from the k-mesh to the true extrema, and the spin–orbit shift"], "caution": "Some of these results are doubtful; see the notes after them.", "electron_barrier_eV": 0.49, "hole_barrier_eV": 0.16, "hse06_band_gap_eV": 0.65, "interface_energy_J_per_m2": 0.12, "interface_energy_with_no_reservoir_J_per_m2": 0.4, "values_are": "means over the cells", "cells_without_a_result": 0, "barrier_standard_error_eV": 0.07, "barrier_standard_error_is": "from the 0.14 eV by which such a contact's cells usually scatter", "chemical_potentials_against_the_elements_eV": {"Ge": 0.0, "Y": -0.78, "Ga": -0.78}, "cells": [{"contact_face": "(111)", "contact_strains_percent": [0.1, -2.7], "area_angstrom2": 97.6, "formula": "Ga27Ge114Y31", "electron_barrier_eV": 0.42, "hole_barrier_eV": 0.23, "interface_energy_J_per_m2": 0.07, "rough_electron_barriers_at_the_semiconductors_upper_and_lower_faces_from_the_field_in_its_middle_eV": [0.35, 0.5], "k_mesh": [4, 2, 1], "largest_force_eV_per_angstrom": 0.066, "relaxation_settled": true, "thickest_mixed_layer_angstrom": 2.7, "contact_atoms": 58, "contact_atoms_over_3.6_angstrom_from_the_semiconductors": 34, "structure_from_the_learned_potential": {"lattice_angstrom": [[0.0, 6.951, 0.0], [-14.047, -3.476, 0.0], [-3.111, -2.37, 40.12]], "species": ["Y", "Y", "Y", "Ga", "Ga", "Ga", "Ga", "Ga", "Ga", "Y", "Y", "Y", "Ge", "Y", "Y", "Ga", "Ga", "Y", "Ge", "Ge", "Ge", "Ge", "Ge", "Ge", "Ge", "Y", "Ge", "Ge", "Ge", "Ge", "Ge", "Ge", "Ge", "Ge", "Ge", "Ge", "Ge", "Ge", "Ge", "Ge", "Ge", "Ge", "Ge", "Ge", "Ge", "Ge", "Ge", "Ge", "Ge", "Ge", "Ge", "Ge", "Ge", "Ge", "Ge", "Ge", "Ge", "Ge", "Ge", "Ge", "Ge", "Ge", "Ge", "Ge", "Ge", "Ge", "Ge", "Ge", "Ge", "Ge", "Ge", "Ge", "Ge", "Ge", "Ge", "Ge", "Ge", "Ge", "Ge", "Ge", "Ge", "Ge", "Ge", "Ge", "Ge", "Ge", "Ge", "Ge", "Ge", "Ge", "Ge", "Ge", "Ge", "Ge", "Ge", "Ge", "Ge", "Ge", "Ge", "Ge", "Ge", "Ge", "Ge", "Ge", "Ge", "Ge", "Ge", "Ge", "Ge", "Ge", "Ge", "Ge", "Ge", "Ge", "Ge", "Ge", "Ge", "Ge", "Ge", "Ge", "Ge", "Ge", "Ge", "Ge", "Ge", "Ge", "Ge", "Ge", "Ge", "Ge", "Ga", "Y", "Y", "Y", "Ge", "Ge", "Y", "Y", "Y", "Ga", "Ga", "Ga", "Ga", "Ga", "Ga", "Y", "Y", "Y", "Y", "Y", "Y", "Ga", "Ga", "Ga", "Ga", "Ga", "Ga", "Y", "Y", "Y", "Y", "Y", "Y", "Ga", "Ga", "Ga", "Ga", "Ga", "Ga", "Y", "Y", "Y"], "cartesian_positions_angstrom": [[-3.358, 2.337, -16.864], [-8.018, -1.138, -16.796], [-12.721, 2.371, -16.815], [-6.117, 1.173, -16.588], [-10.817, -2.272, -16.572], [-1.416, 4.62, -16.555], [-7.938, 1.249, -14.746], [-3.275, 4.765, -14.754], [-12.653, -2.129, -14.691], [-10.744, 0.087, -14.514], [-1.265, 0.058, -14.523], [-5.983, 3.52, -14.386], [-3.162, 2.273, -14.074], [-5.045, 0.11, -14.024], [-9.802, 3.551, -14.008], [-7.9, -1.191, -13.887], [-12.632, 2.418, -13.893], [-0.463, 3.547, -13.759], [-2.473, 5.259, -12.227], [-7.729, 2.085, -12.126], [-10.964, 1.784, -12.083], [-9.824, -1.134, -11.983], [-6.16, -1.433, -11.825], [-3.927, 2.054, -11.738], [-0.194, 6.059, -11.759], [-12.492, -2.238, -11.496], [-12.833, 0.59, -11.183], [-1.797, 3.052, -11.104], [-4.107, -0.3, -11.029], [-9.555, 3.502, -11.001], [-5.924, 3.253, -10.981], [-7.955, -0.055, -10.905], [0.004, 6.959, -8.904], [-12.146, 0.045, -8.738], [-1.954, 3.458, -8.653], [-10.03, 3.507, -8.59], [-3.966, -0.058, -8.574], [-6.003, 3.433, -8.546], [-8.036, 0.022, -8.492], [-12.118, -2.289, -7.844], [-1.918, 1.142, -7.814], [-10.108, 1.155, -7.816], [-0.016, 4.72, -7.795], [-3.968, 4.577, -7.782], [-8.013, 4.632, -7.756], [-5.986, 1.118, -7.755], [-8.027, 4.634, -5.325], [-4.013, 4.634, -5.325], [-6.02, 1.158, -5.325], [0.0, 4.634, -5.325], [-2.007, 1.158, -5.325], [-10.033, 1.158, -5.325], [-12.04, -2.317, -5.325], [-6.02, -1.158, -4.506], [-2.007, 5.793, -4.506], [-4.013, 2.317, -4.506], [-12.04, 2.317, -4.506], [0.0, 2.317, -4.506], [-8.027, 2.317, -4.506], [-10.033, -1.158, -4.506], [-6.02, -1.158, -2.048], [-2.007, 5.793, -2.048], [-4.013, 2.317, -2.048], [-12.04, 2.317, -2.048], [0.0, 2.317, -2.048], [-8.027, 2.317, -2.048], [-10.033, -1.158, -2.048], [-4.013, 0.0, -1.229], [0.0, 6.951, -1.229], [-2.007, 3.476, -1.229], [-10.033, 3.476, -1.229], [-12.04, 0.0, -1.229], [-6.02, 3.476, -1.229], [-8.027, 0.0, -1.229], [-4.013, 0.0, 1.229], [0.0, 6.951, 1.229], [-2.007, 3.476, 1.229], [-10.033, 3.476, 1.229], [-12.04, 0.0, 1.229], [-6.02, 3.476, 1.229], [-8.027, 0.0, 1.229], [-2.007, 1.158, 2.048], [-12.04, -2.317, 2.048], [0.0, 4.634, 2.048], [-8.027, 4.634, 2.048], [-10.033, 1.158, 2.048], [-4.013, 4.634, 2.048], [-6.02, 1.158, 2.048], [-2.007, 1.158, 4.506], [-12.04, -2.317, 4.506], [0.0, 4.634, 4.506], [-8.027, 4.634, 4.506], [-10.033, 1.158, 4.506], [-4.013, 4.634, 4.506], [-6.02, 1.158, 4.506], [0.0, 2.317, 5.325], [-10.033, -1.158, 5.325], [-12.04, 2.317, 5.325], [-6.02, -1.158, 5.325], [-8.027, 2.317, 5.325], [-2.007, 5.793, 5.325], [-4.013, 2.317, 5.325], [-12.06, 2.324, 7.772], [-6.04, -1.162, 7.782], [-4.02, 2.305, 7.79], [-10.028, -1.169, 7.791], [-1.994, 5.785, 7.79], [-0.016, 2.3, 7.795], [-8.035, 2.314, 7.8], [-12.045, 0.001, 8.545], [-4.02, -0.031, 8.558], [-10.059, 3.457, 8.615], [-6.019, 3.48, 8.621], [-2.024, 3.471, 8.646], [-8.027, 0.009, 8.665], [-14.053, 3.477, 8.664], [-11.956, 0.12, 10.967], [-4.019, 0.011, 10.996], [-10.118, 3.53, 11.074], [-5.963, 3.574, 11.09], [-2.08, 3.506, 11.122], [-8.01, 0.126, 11.154], [-14.04, -3.352, 11.15], [-14.006, 1.202, 11.858], [-8.058, 4.658, 11.859], [-5.884, 1.29, 11.976], [-2.102, 1.134, 12.022], [-12.061, -2.071, 12.028], [-10.026, 1.238, 12.126], [-4.069, 4.773, 12.198], [-4.075, 1.03, 14.096], [-2.075, 3.226, 14.106], [-11.446, 3.092, 14.139], [-6.905, -0.334, 14.183], [-8.768, 4.391, 14.216], [-13.459, 0.961, 14.234], [-5.976, 3.22, 14.576], [-10.692, -0.322, 14.695], [-1.261, -0.236, 14.702], [-3.989, 5.492, 14.856], [-13.387, -1.521, 14.958], [-8.657, 1.955, 15.006], [-5.82, -1.384, 16.753], [-10.495, 2.118, 16.803], [-1.19, 2.125, 16.788], [-3.936, 0.94, 16.985], [-13.277, 0.934, 17.046], [-8.583, 4.418, 17.045], [-7.676, 0.962, 17.622], [-12.367, -2.496, 17.606], [-3.02, 4.45, 17.572], [-5.764, 3.221, 17.752], [-10.439, -0.242, 17.797], [-1.087, 6.72, 17.778], [-7.561, 3.371, 19.651], [-12.251, -0.107, 19.671], [-2.893, -0.098, 19.642], [-5.628, -1.318, 19.816], [-10.321, 2.164, 19.847], [-0.962, 2.175, 19.821], [-9.43, -1.253, 20.502], [-0.074, 5.706, 20.489], [-4.743, 2.216, 20.487], [-7.499, 1.014, 20.66], [-12.176, -2.466, 20.678], [-2.818, 4.495, 20.647], [-9.288, 1.159, 22.564], [-13.991, -2.304, 22.515], [-4.616, 4.61, 22.519], [-7.364, 3.414, 22.706], [-12.052, -0.043, 22.728], [-2.696, -0.058, 22.728]]}, "structure_relaxed_in_r2scan": {"lattice_angstrom": [[0.0, 6.951, 0.0], [-14.047, -3.476, 0.0], [-3.086, -2.389, 40.11]], "species": ["Y", "Y", "Y", "Ga", "Ga", "Ga", "Ga", "Ga", "Ga", "Y", "Y", "Y", "Ge", "Y", "Y", "Ga", "Ga", "Y", "Ge", "Ge", "Ge", "Ge", "Ge", "Ge", "Ge", "Y", "Ge", "Ge", "Ge", "Ge", "Ge", "Ge", "Ge", "Ge", "Ge", "Ge", "Ge", "Ge", "Ge", "Ge", "Ge", "Ge", "Ge", "Ge", "Ge", "Ge", "Ge", "Ge", "Ge", "Ge", "Ge", "Ge", "Ge", "Ge", "Ge", "Ge", "Ge", "Ge", "Ge", "Ge", "Ge", "Ge", "Ge", "Ge", "Ge", "Ge", "Ge", "Ge", "Ge", "Ge", "Ge", "Ge", "Ge", "Ge", "Ge", "Ge", "Ge", "Ge", "Ge", "Ge", "Ge", "Ge", "Ge", "Ge", "Ge", "Ge", "Ge", "Ge", "Ge", "Ge", "Ge", "Ge", "Ge", "Ge", "Ge", "Ge", "Ge", "Ge", "Ge", "Ge", "Ge", "Ge", "Ge", "Ge", "Ge", "Ge", "Ge", "Ge", "Ge", "Ge", "Ge", "Ge", "Ge", "Ge", "Ge", "Ge", "Ge", "Ge", "Ge", "Ge", "Ge", "Ge", "Ge", "Ge", "Ge", "Ge", "Ge", "Ge", "Ge", "Ge", "Ga", "Y", "Y", "Y", "Ge", "Ge", "Y", "Y", "Y", "Ga", "Ga", "Ga", "Ga", "Ga", "Ga", "Y", "Y", "Y", "Y", "Y", "Y", "Ga", "Ga", "Ga", "Ga", "Ga", "Ga", "Y", "Y", "Y", "Y", "Y", "Y", "Ga", "Ga", "Ga", "Ga", "Ga", "Ga", "Y", "Y", "Y"], "cartesian_positions_angstrom": [[-3.372, 2.333, -16.867], [-8.015, -1.134, -16.8], [-12.714, 2.385, -16.83], [-6.122, 1.165, -16.587], [-10.816, -2.275, -16.547], [-1.42, 4.624, -16.534], [-7.905, 1.231, -14.707], [-3.264, 4.723, -14.723], [-12.656, -2.144, -14.704], [-10.749, 0.09, -14.483], [-1.275, 0.061, -14.508], [-5.989, 3.515, -14.334], [-3.16, 2.269, -14.054], [-5.02, 0.087, -14.006], [-9.798, 3.532, -13.978], [-7.901, -1.202, -13.873], [-12.654, 2.439, -13.883], [-0.442, 3.533, -13.696], [-2.485, 5.252, -12.223], [-7.769, 2.101, -12.102], [-10.932, 1.797, -12.086], [-9.822, -1.131, -11.986], [-6.156, -1.433, -11.818], [-3.962, 2.077, -11.721], [-0.196, 6.044, -11.808], [-12.484, -2.281, -11.379], [-12.782, 0.578, -11.179], [-1.818, 3.033, -11.078], [-4.113, -0.286, -11.016], [-9.507, 3.552, -10.974], [-5.954, 3.257, -10.961], [-7.952, -0.062, -10.906], [-0.006, 6.982, -8.87], [-12.142, 0.048, -8.717], [-1.975, 3.479, -8.64], [-10.041, 3.509, -8.57], [-3.982, -0.037, -8.552], [-6.015, 3.444, -8.526], [-8.039, 0.021, -8.495], [-12.123, -2.3, -7.831], [-1.934, 1.157, -7.809], [-10.102, 1.156, -7.816], [-0.023, 4.724, -7.799], [-3.983, 4.59, -7.78], [-8.025, 4.632, -7.759], [-6.002, 1.126, -7.755], [-8.027, 4.634, -5.325], [-4.013, 4.634, -5.325], [-6.02, 1.158, -5.325], [0.0, 4.634, -5.325], [-2.007, 1.158, -5.325], [-10.033, 1.158, -5.325], [-12.04, -2.317, -5.325], [-6.02, -1.158, -4.506], [-2.007, 5.793, -4.506], [-4.013, 2.317, -4.506], [-12.04, 2.317, -4.506], [0.0, 2.317, -4.506], [-8.027, 2.317, -4.506], [-10.033, -1.158, -4.506], [-6.02, -1.158, -2.048], [-2.007, 5.793, -2.048], [-4.013, 2.317, -2.048], [-12.04, 2.317, -2.048], [0.0, 2.317, -2.048], [-8.027, 2.317, -2.048], [-10.033, -1.158, -2.048], [-4.013, 0.0, -1.229], [0.0, 6.951, -1.229], [-2.007, 3.476, -1.229], [-10.033, 3.476, -1.229], [-12.04, 0.0, -1.229], [-6.02, 3.476, -1.229], [-8.027, 0.0, -1.229], [-4.013, 0.0, 1.229], [0.0, 6.951, 1.229], [-2.007, 3.476, 1.229], [-10.033, 3.476, 1.229], [-12.04, 0.0, 1.229], [-6.02, 3.476, 1.229], [-8.027, 0.0, 1.229], [-2.007, 1.158, 2.048], [-12.04, -2.317, 2.048], [0.0, 4.634, 2.048], [-8.027, 4.634, 2.048], [-10.033, 1.158, 2.048], [-4.013, 4.634, 2.048], [-6.02, 1.158, 2.048], [-2.007, 1.158, 4.506], [-12.04, -2.317, 4.506], [0.0, 4.634, 4.506], [-8.027, 4.634, 4.506], [-10.033, 1.158, 4.506], [-4.013, 4.634, 4.506], [-6.02, 1.158, 4.506], [0.0, 2.317, 5.325], [-10.033, -1.158, 5.325], [-12.04, 2.317, 5.325], [-6.02, -1.158, 5.325], [-8.027, 2.317, 5.325], [-2.007, 5.793, 5.325], [-4.013, 2.317, 5.325], [-12.058, 2.326, 7.761], [-6.026, -1.152, 7.79], [-4.023, 2.307, 7.796], [-10.022, -1.166, 7.787], [-1.995, 5.8, 7.792], [-0.014, 2.307, 7.784], [-8.032, 2.317, 7.8], [-12.042, -0.002, 8.51], [-4.011, -0.026, 8.591], [-10.056, 3.453, 8.591], [-6.019, 3.481, 8.611], [-2.022, 3.474, 8.612], [-8.023, 0.004, 8.646], [-14.04, 3.479, 8.638], [-11.971, 0.112, 10.924], [-3.994, 0.004, 11.042], [-10.106, 3.518, 11.048], [-5.974, 3.556, 11.085], [-2.072, 3.494, 11.085], [-8.024, 0.116, 11.138], [-14.005, -3.357, 11.117], [-14.002, 1.188, 11.81], [-8.063, 4.644, 11.843], [-5.904, 1.27, 11.97], [-2.038, 1.134, 12.021], [-12.023, -2.069, 12.001], [-10.065, 1.213, 12.094], [-4.06, 4.718, 12.174], [-4.147, 1.032, 14.123], [-2.079, 3.215, 14.108], [-11.463, 3.083, 14.092], [-6.95, -0.322, 14.205], [-8.794, 4.39, 14.202], [-13.483, 0.961, 14.206], [-5.994, 3.214, 14.556], [-10.708, -0.31, 14.705], [-1.274, -0.228, 14.71], [-4.023, 5.509, 14.83], [-13.403, -1.5, 14.979], [-8.679, 1.987, 15.015], [-5.814, -1.382, 16.75], [-10.51, 2.139, 16.795], [-1.181, 2.132, 16.812], [-3.928, 0.949, 16.998], [-13.274, 0.939, 17.053], [-8.567, 4.434, 17.062], [-7.678, 0.981, 17.59], [-12.395, -2.486, 17.604], [-3.047, 4.46, 17.578], [-5.782, 3.23, 17.766], [-10.44, -0.225, 17.782], [-1.106, 6.72, 17.766], [-7.553, 3.381, 19.67], [-12.243, -0.098, 19.685], [-2.874, -0.102, 19.66], [-5.608, -1.316, 19.831], [-10.301, 2.167, 19.878], [-0.956, 2.163, 19.852], [-9.431, -1.26, 20.489], [-0.062, 5.698, 20.479], [-4.754, 2.221, 20.473], [-7.49, 1.0, 20.656], [-12.171, -2.477, 20.666], [-2.806, 4.48, 20.653], [-9.256, 1.144, 22.571], [-13.951, -2.323, 22.529], [-4.584, 4.6, 22.54], [-7.33, 3.394, 22.737], [-12.022, -0.061, 22.743], [-2.648, -0.059, 22.721]]}}, {"contact_face": "(111)", "contact_strains_percent": [0.1, -2.7], "area_angstrom2": 97.6, "formula": "Ga24Ge113Y30", "electron_barrier_eV": 0.55, "hole_barrier_eV": 0.1, "interface_energy_J_per_m2": 0.11, "rough_electron_barriers_at_the_semiconductors_upper_and_lower_faces_from_the_field_in_its_middle_eV": [0.7, 0.39], "k_mesh": [4, 2, 1], "largest_force_eV_per_angstrom": 0.066, "relaxation_settled": true, "thickest_mixed_layer_angstrom": 1.8, "contact_atoms": 54, "contact_atoms_over_3.6_angstrom_from_the_semiconductors": 30, "structure_from_the_learned_potential": {"lattice_angstrom": [[0.0, 6.951, 0.0], [-14.047, -3.476, 0.0], [-4.308, 0.927, 39.296]], "species": ["Y", "Y", "Y", "Ga", "Ga", "Ga", "Ga", "Ga", "Ga", "Y", "Y", "Y", "Ga", "Ge", "Y", "Y", "Y", "Ge", "Ge", "Ge", "Ge", "Ge", "Ge", "Ge", "Ge", "Ge", "Ge", "Ge", "Ge", "Ge", "Ge", "Ge", "Ge", "Ge", "Ge", "Ge", "Ge", "Ge", "Ge", "Ge", "Ge", "Ge", "Ge", "Ge", "Ge", "Ge", "Ge", "Ge", "Ge", "Ge", "Ge", "Ge", "Ge", "Ge", "Ge", "Ge", "Ge", "Ge", "Ge", "Ge", "Ge", "Ge", "Ge", "Ge", "Ge", "Ge", "Ge", "Ge", "Ge", "Ge", "Ge", "Ge", "Ge", "Ge", "Ge", "Ge", "Ge", "Ge", "Ge", "Ge", "Ge", "Ge", "Ge", "Ge", "Ge", "Ge", "Ge", "Ge", "Ge", "Ge", "Ge", "Ge", "Ge", "Ge", "Ge", "Ge", "Ge", "Ge", "Ge", "Ge", "Ge", "Ge", "Ge", "Ge", "Ge", "Ge", "Ge", "Ge", "Ge", "Ge", "Ge", "Ge", "Ge", "Ge", "Ge", "Ge", "Ge", "Ge", "Ge", "Ge", "Ge", "Ge", "Ge", "Ge", "Ge", "Y", "Ge", "Y", "Ge", "Y", "Ge", "Y", "Y", "Y", "Ga", "Ge", "Ga", "Ga", "Ga", "Y", "Ga", "Y", "Y", "Y", "Y", "Y", "Ga", "Ga", "Ga", "Ga", "Ga", "Ga", "Y", "Y", "Y", "Y", "Y", "Y", "Ga", "Ga", "Ga", "Ga", "Ga", "Ga", "Y", "Y", "Y"], "cartesian_positions_angstrom": [[-1.044, 5.111, -16.97], [-10.414, -1.843, -16.957], [-5.753, 1.605, -16.893], [-12.299, 2.811, -16.713], [-7.647, -0.684, -16.727], [-3.035, 2.81, -16.674], [-5.809, -0.788, -14.858], [-10.477, 2.63, -14.867], [-1.118, 2.726, -14.834], [-7.765, 3.828, -14.732], [-3.135, 0.545, -14.582], [-12.458, 0.428, -14.521], [-1.221, 5.24, -14.221], [-10.515, -1.824, -14.145], [-13.28, -3.067, -14.087], [-8.566, 0.325, -14.087], [-3.865, 4.04, -14.071], [-6.049, -1.17, -12.22], [-0.058, 2.393, -12.076], [-8.026, 2.368, -12.068], [-3.988, 2.139, -12.033], [-11.925, 2.264, -12.038], [-1.917, 5.736, -11.888], [-10.128, -1.252, -11.791], [-5.992, 3.426, -11.207], [-4.029, -0.106, -11.122], [-8.013, 0.006, -11.122], [-13.956, 3.502, -11.059], [-2.053, 3.399, -11.054], [-12.118, 0.006, -11.025], [-9.989, 3.379, -10.98], [-5.996, 3.497, -8.705], [-4.02, -0.031, -8.642], [-8.01, -0.005, -8.645], [-14.03, -3.448, -8.606], [-2.012, 3.471, -8.601], [-12.052, 0.025, -8.579], [-10.023, 3.466, -8.555], [-6.006, 1.182, -7.822], [-2.017, 1.155, -7.796], [-7.997, 4.624, -7.8], [-4.016, 4.621, -7.785], [-0.013, 4.653, -7.781], [-10.02, 1.151, -7.779], [-12.03, -2.301, -7.773], [-8.027, 4.634, -5.325], [-4.013, 4.634, -5.325], [-6.02, 1.158, -5.325], [0.0, 4.634, -5.325], [-2.007, 1.158, -5.325], [-10.033, 1.158, -5.325], [-12.04, -2.317, -5.325], [-6.02, -1.158, -4.506], [-2.007, 5.793, -4.506], [-4.013, 2.317, -4.506], [-12.04, 2.317, -4.506], [0.0, 2.317, -4.506], [-8.027, 2.317, -4.506], [-10.033, -1.158, -4.506], [-6.02, -1.158, -2.048], [-2.007, 5.793, -2.048], [-4.013, 2.317, -2.048], [-12.04, 2.317, -2.048], [0.0, 2.317, -2.048], [-8.027, 2.317, -2.048], [-10.033, -1.158, -2.048], [-4.013, 0.0, -1.229], [0.0, 6.951, -1.229], [-2.007, 3.476, -1.229], [-10.033, 3.476, -1.229], [-12.04, 0.0, -1.229], [-6.02, 3.476, -1.229], [-8.027, 0.0, -1.229], [-4.013, 0.0, 1.229], [0.0, 6.951, 1.229], [-2.007, 3.476, 1.229], [-10.033, 3.476, 1.229], [-12.04, 0.0, 1.229], [-6.02, 3.476, 1.229], [-8.027, 0.0, 1.229], [-2.007, 1.158, 2.048], [-12.04, -2.317, 2.048], [0.0, 4.634, 2.048], [-8.027, 4.634, 2.048], [-10.033, 1.158, 2.048], [-4.013, 4.634, 2.048], [-6.02, 1.158, 2.048], [-2.007, 1.158, 4.506], [-12.04, -2.317, 4.506], [0.0, 4.634, 4.506], [-8.027, 4.634, 4.506], [-10.033, 1.158, 4.506], [-4.013, 4.634, 4.506], [-6.02, 1.158, 4.506], [0.0, 2.317, 5.325], [-10.033, -1.158, 5.325], [-12.04, 2.317, 5.325], [-6.02, -1.158, 5.325], [-8.027, 2.317, 5.325], [-2.007, 5.793, 5.325], [-4.013, 2.317, 5.325], [-14.016, -1.131, 7.728], [-2.038, 5.843, 7.75], [-4.064, 2.346, 7.799], [-10.028, -1.325, 7.793], [-11.959, 2.368, 7.819], [-6.041, -1.11, 7.836], [-8.16, 2.314, 7.824], [-1.993, 3.481, 8.461], [-11.97, -0.002, 8.499], [-14.061, -3.435, 8.524], [-6.122, 3.512, 8.613], [-8.124, -0.042, 8.623], [-3.997, 0.053, 8.705], [-10.046, 3.422, 9.027], [-1.818, 3.146, 10.853], [-0.427, 0.344, 10.934], [-11.761, 0.124, 10.97], [-3.107, 0.041, 11.067], [-6.229, 3.776, 11.098], [-8.594, 0.058, 11.084], [-13.958, 1.38, 11.252], [-12.007, -2.408, 11.583], [-3.692, 4.498, 11.682], [-6.614, 1.355, 11.706], [-9.732, 2.736, 12.273], [-7.844, -1.844, 12.752], [-0.271, 2.668, 13.206], [-3.094, 1.535, 13.213], [-5.108, -0.547, 13.283], [-12.361, 1.55, 13.247], [-10.504, -0.719, 13.619], [-1.154, 6.23, 13.722], [-5.786, 2.934, 13.92], [-7.875, 0.768, 13.992], [-12.489, -2.93, 14.126], [-3.123, 4.049, 14.163], [-10.592, 3.891, 15.79], [-1.23, 3.877, 15.851], [-7.886, -1.797, 15.902], [-6.017, 0.484, 15.909], [-3.205, 1.596, 16.076], [-12.547, 1.606, 16.11], [-8.821, 1.606, 16.657], [-4.148, 5.077, 16.721], [-13.465, -1.907, 16.702], [-10.71, -0.695, 16.79], [-6.094, 2.83, 16.906], [-1.354, 6.243, 16.849], [-8.918, -0.843, 18.668], [-4.25, 2.637, 18.727], [-13.594, 2.624, 18.719], [-10.852, 3.838, 18.853], [-6.201, 0.393, 18.92], [-1.501, 3.842, 18.892], [-7.086, 3.822, 19.574], [-2.391, 0.31, 19.549], [-11.731, 0.298, 19.528], [-9.011, 1.531, 19.716], [-4.321, 4.99, 19.739], [-13.678, -1.957, 19.715], [-7.214, 1.405, 21.585], [-2.509, 4.855, 21.603], [-11.873, -2.114, 21.566], [-9.118, -0.892, 21.787], [-4.46, 2.602, 21.804], [-13.794, 2.588, 21.775]]}, "structure_relaxed_in_r2scan": {"lattice_angstrom": [[0.0, 6.951, 0.0], [-14.047, -3.476, 0.0], [-4.36, 0.948, 39.295]], "species": ["Y", "Y", "Y", "Ga", "Ga", "Ga", "Ga", "Ga", "Ga", "Y", "Y", "Y", "Ga", "Ge", "Y", "Y", "Y", "Ge", "Ge", "Ge", "Ge", "Ge", "Ge", "Ge", "Ge", "Ge", "Ge", "Ge", "Ge", "Ge", "Ge", "Ge", "Ge", "Ge", "Ge", "Ge", "Ge", "Ge", "Ge", "Ge", "Ge", "Ge", "Ge", "Ge", "Ge", "Ge", "Ge", "Ge", "Ge", "Ge", "Ge", "Ge", "Ge", "Ge", "Ge", "Ge", "Ge", "Ge", "Ge", "Ge", "Ge", "Ge", "Ge", "Ge", "Ge", "Ge", "Ge", "Ge", "Ge", "Ge", "Ge", "Ge", "Ge", "Ge", "Ge", "Ge", "Ge", "Ge", "Ge", "Ge", "Ge", "Ge", "Ge", "Ge", "Ge", "Ge", "Ge", "Ge", "Ge", "Ge", "Ge", "Ge", "Ge", "Ge", "Ge", "Ge", "Ge", "Ge", "Ge", "Ge", "Ge", "Ge", "Ge", "Ge", "Ge", "Ge", "Ge", "Ge", "Ge", "Ge", "Ge", "Ge", "Ge", "Ge", "Ge", "Ge", "Ge", "Ge", "Ge", "Ge", "Ge", "Ge", "Ge", "Ge", "Ge", "Y", "Ge", "Y", "Ge", "Y", "Ge", "Y", "Y", "Y", "Ga", "Ge", "Ga", "Ga", "Ga", "Y", "Ga", "Y", "Y", "Y", "Y", "Y", "Ga", "Ga", "Ga", "Ga", "Ga", "Ga", "Y", "Y", "Y", "Y", "Y", "Y", "Ga", "Ga", "Ga", "Ga", "Ga", "Ga", "Y", "Y", "Y"], "cartesian_positions_angstrom": [[-1.024, 5.097, -16.976], [-10.378, -1.848, -16.972], [-5.715, 1.583, -16.971], [-12.294, 2.812, -16.694], [-7.644, -0.676, -16.728], [-3.022, 2.829, -16.72], [-5.822, -0.752, -14.863], [-10.455, 2.655, -14.916], [-1.146, 2.726, -14.836], [-7.744, 3.808, -14.728], [-3.162, 0.56, -14.572], [-12.463, 0.441, -14.469], [-1.241, 5.239, -14.218], [-10.527, -1.816, -14.135], [-13.284, -3.06, -14.053], [-8.559, 0.337, -14.101], [-3.892, 4.051, -14.059], [-6.075, -1.155, -12.229], [-0.012, 2.398, -12.024], [-8.048, 2.37, -12.05], [-3.995, 2.16, -12.013], [-12.032, 2.242, -11.983], [-1.946, 5.754, -11.879], [-10.132, -1.238, -11.767], [-6.006, 3.435, -11.19], [-4.056, -0.096, -11.118], [-8.034, 0.016, -11.106], [-14.0, 3.505, -11.01], [-2.03, 3.399, -11.049], [-12.111, -0.005, -10.957], [-10.046, 3.368, -11.001], [-6.0, 3.507, -8.682], [-4.021, -0.022, -8.627], [-8.014, 0.002, -8.62], [-14.032, -3.44, -8.565], [-2.006, 3.479, -8.597], [-12.038, 0.024, -8.526], [-10.028, 3.471, -8.569], [-6.008, 1.181, -7.822], [-2.019, 1.16, -7.792], [-8.008, 4.624, -7.803], [-4.011, 4.624, -7.786], [-0.01, 4.647, -7.775], [-10.016, 1.161, -7.772], [-12.021, -2.309, -7.763], [-8.027, 4.634, -5.325], [-4.013, 4.634, -5.325], [-6.02, 1.158, -5.325], [0.0, 4.634, -5.325], [-2.007, 1.158, -5.325], [-10.033, 1.158, -5.325], [-12.04, -2.317, -5.325], [-6.02, -1.158, -4.506], [-2.007, 5.793, -4.506], [-4.013, 2.317, -4.506], [-12.04, 2.317, -4.506], [0.0, 2.317, -4.506], [-8.027, 2.317, -4.506], [-10.033, -1.158, -4.506], [-6.02, -1.158, -2.048], [-2.007, 5.793, -2.048], [-4.013, 2.317, -2.048], [-12.04, 2.317, -2.048], [0.0, 2.317, -2.048], [-8.027, 2.317, -2.048], [-10.033, -1.158, -2.048], [-4.013, 0.0, -1.229], [0.0, 6.951, -1.229], [-2.007, 3.476, -1.229], [-10.033, 3.476, -1.229], [-12.04, 0.0, -1.229], [-6.02, 3.476, -1.229], [-8.027, 0.0, -1.229], [-4.013, 0.0, 1.229], [0.0, 6.951, 1.229], [-2.007, 3.476, 1.229], [-10.033, 3.476, 1.229], [-12.04, 0.0, 1.229], [-6.02, 3.476, 1.229], [-8.027, 0.0, 1.229], [-2.007, 1.158, 2.048], [-12.04, -2.317, 2.048], [0.0, 4.634, 2.048], [-8.027, 4.634, 2.048], [-10.033, 1.158, 2.048], [-4.013, 4.634, 2.048], [-6.02, 1.158, 2.048], [-2.007, 1.158, 4.506], [-12.04, -2.317, 4.506], [0.0, 4.634, 4.506], [-8.027, 4.634, 4.506], [-10.033, 1.158, 4.506], [-4.013, 4.634, 4.506], [-6.02, 1.158, 4.506], [0.0, 2.317, 5.325], [-10.033, -1.158, 5.325], [-12.04, 2.317, 5.325], [-6.02, -1.158, 5.325], [-8.027, 2.317, 5.325], [-2.007, 5.793, 5.325], [-4.013, 2.317, 5.325], [-14.01, -1.142, 7.729], [-2.021, 5.83, 7.754], [-4.046, 2.344, 7.806], [-10.022, -1.326, 7.785], [-11.943, 2.366, 7.832], [-6.04, -1.112, 7.847], [-8.141, 2.316, 7.822], [-1.982, 3.478, 8.45], [-11.966, -0.017, 8.492], [-14.046, -3.457, 8.518], [-6.106, 3.501, 8.6], [-8.123, -0.041, 8.616], [-3.985, 0.043, 8.68], [-10.013, 3.422, 9.015], [-1.836, 3.152, 10.842], [-0.422, 0.351, 10.925], [-11.818, 0.042, 10.967], [-3.12, -0.024, 11.061], [-6.262, 3.764, 11.098], [-8.564, 0.092, 11.087], [-13.978, 1.38, 11.209], [-11.974, -2.461, 11.561], [-3.727, 4.46, 11.669], [-6.534, 1.343, 11.685], [-9.69, 2.758, 12.29], [-7.828, -1.812, 12.747], [-0.252, 2.647, 13.14], [-3.053, 1.496, 13.194], [-5.109, -0.547, 13.266], [-12.339, 1.55, 13.198], [-10.495, -0.717, 13.568], [-1.14, 6.19, 13.691], [-5.79, 2.929, 13.911], [-7.863, 0.794, 13.979], [-12.487, -2.935, 14.109], [-3.119, 4.01, 14.138], [-10.604, 3.913, 15.777], [-1.23, 3.902, 15.839], [-7.889, -1.805, 15.845], [-6.0, 0.454, 15.907], [-3.222, 1.603, 16.055], [-12.554, 1.608, 16.08], [-8.809, 1.607, 16.619], [-4.146, 5.078, 16.689], [-13.452, -1.901, 16.69], [-10.711, -0.683, 16.77], [-6.087, 2.811, 16.889], [-1.353, 6.253, 16.834], [-8.921, -0.836, 18.641], [-4.264, 2.649, 18.729], [-13.604, 2.628, 18.711], [-10.853, 3.866, 18.854], [-6.205, 0.407, 18.924], [-1.511, 3.852, 18.903], [-7.094, 3.827, 19.534], [-2.394, 0.321, 19.531], [-11.74, 0.32, 19.503], [-9.003, 1.52, 19.676], [-4.32, 5.011, 19.73], [-13.684, -1.943, 19.704], [-7.257, 1.413, 21.587], [-2.53, 4.882, 21.614], [-11.897, -2.096, 21.55], [-9.17, -0.874, 21.776], [-4.51, 2.628, 21.81], [-13.831, 2.609, 21.758]]}}, {"contact_face": "(001)", "contact_strains_percent": [0.3, -5.4], "area_angstrom2": 111.6, "formula": "Ga39Ge114Y42", "electron_barrier_eV": 0.52, "hole_barrier_eV": 0.13, "interface_energy_J_per_m2": 0.18, "rough_electron_barriers_at_the_semiconductors_upper_and_lower_faces_from_the_field_in_its_middle_eV": [0.34, 0.7], "k_mesh": [4, 2, 1], "largest_force_eV_per_angstrom": 0.056, "relaxation_settled": true, "thickest_mixed_layer_angstrom": 2.9, "contact_atoms": 81, "contact_atoms_over_3.6_angstrom_from_the_semiconductors": 49, "structure_from_the_learned_potential": {"lattice_angstrom": [[8.027, 0.0, 0.0], [0.0, 13.902, 0.0], [-0.518, 1.006, 39.96]], "species": ["Y", "Ga", "Y", "Y", "Y", "Ga", "Ga", "Ga", "Ga", "Y", "Ga", "Ga", "Ge", "Y", "Y", "Ga", "Ga", "Y", "Y", "Y", "Ge", "Ge", "Ge", "Ge", "Ge", "Ge", "Ge", "Ge", "Ge", "Ge", "Ge", "Ge", "Ge", "Ge", "Ge", "Ge", "Ge", "Ge", "Ge", "Ge", "Ge", "Ge", "Ge", "Ge", "Ge", "Ge", "Ge", "Ge", "Ge", "Ge", "Ge", "Ge", "Ge", "Ge", "Ge", "Ge", "Ge", "Ge", "Ge", "Ge", "Ge", "Ge", "Ge", "Ge", "Ge", "Ge", "Ge", "Ge", "Ge", "Ge", "Ge", "Ge", "Ge", "Ge", "Ge", "Ge", "Ge", "Ge", "Ge", "Ge", "Ge", "Ge", "Ge", "Ge", "Ge", "Ge", "Ge", "Ge", "Ge", "Ge", "Ge", "Ge", "Ge", "Ge", "Ge", "Ge", "Ge", "Ge", "Ge", "Ge", "Ge", "Ge", "Ge", "Ge", "Ge", "Ge", "Ge", "Ge", "Ge", "Ge", "Ge", "Ge", "Ge", "Ge", "Ge", "Ge", "Ge", "Ge", "Ge", "Ge", "Ge", "Y", "Y", "Ge", "Ge", "Ge", "Ge", "Ge", "Ga", "Ge", "Ge", "Ge", "Ge", "Ge", "Ge", "Y", "Y", "Y", "Y", "Y", "Ge", "Ga", "Ga", "Ga", "Ga", "Y", "Ga", "Y", "Y", "Ga", "Ga", "Ga", "Y", "Ga", "Y", "Ga", "Ga", "Ga", "Ga", "Ga", "Y", "Y", "Y", "Y", "Y", "Ga", "Ga", "Ga", "Ga", "Ga", "Y", "Y", "Y", "Y", "Y", "Ga", "Ga", "Ga", "Ga", "Ga", "Y", "Y", "Y", "Y", "Y", "Ga", "Ga", "Ga", "Ga", "Ga", "Y", "Y", "Y", "Y", "Y"], "cartesian_positions_angstrom": [[3.896, 13.05, -13.771], [3.836, 2.262, -13.755], [5.48, 4.705, -13.686], [7.047, 10.262, -13.685], [0.733, 1.866, -13.716], [0.563, 5.116, -13.603], [6.967, 13.479, -13.641], [5.269, 7.873, -13.511], [2.077, 10.716, -13.542], [2.268, 7.502, -13.542], [7.692, 3.689, -11.749], [5.954, 12.268, -11.748], [2.764, 1.124, -11.788], [7.264, 6.984, -11.496], [2.626, 4.013, -11.493], [1.154, 9.364, -11.458], [4.102, 6.642, -11.36], [0.938, 12.585, -11.37], [4.018, 9.899, -11.27], [5.747, 1.436, -11.267], [5.558, 4.415, -10.818], [6.865, 10.145, -10.802], [3.798, 13.01, -10.755], [7.996, 0.058, -8.901], [1.969, 10.391, -8.842], [4.038, 7.014, -8.765], [0.073, 6.91, -8.741], [1.895, 3.47, -8.751], [5.927, 3.626, -8.51], [3.968, 13.87, -8.474], [6.122, 10.346, -8.472], [6.038, 1.182, -7.847], [0.05, 11.682, -7.819], [1.996, 8.12, -7.82], [1.91, 1.196, -7.804], [4.0, 11.493, -7.794], [3.844, 4.697, -7.772], [6.107, 8.003, -7.762], [0.014, 4.667, -7.75], [6.02, 8.11, -5.325], [2.007, 8.11, -5.325], [8.027, 11.585, -5.325], [6.02, 1.158, -5.325], [4.013, 11.585, -5.325], [2.007, 1.158, -5.325], [8.027, 4.634, -5.325], [4.013, 4.634, -5.325], [0.0, 9.268, -4.506], [4.013, 9.268, -4.506], [2.007, 12.744, -4.506], [0.0, 2.317, -4.506], [6.02, 12.744, -4.506], [4.013, 2.317, -4.506], [2.007, 5.793, -4.506], [6.02, 5.793, -4.506], [8.027, 9.268, -2.048], [4.013, 9.268, -2.048], [2.007, 12.744, -2.048], [8.027, 2.317, -2.048], [6.02, 12.744, -2.048], [4.013, 2.317, -2.048], [2.007, 5.793, -2.048], [6.02, 5.793, -2.048], [2.007, 10.427, -1.229], [6.02, 10.427, -1.229], [4.013, 13.902, -1.229], [2.007, 3.476, -1.229], [0.0, 13.902, -1.229], [6.02, 3.476, -1.229], [4.013, 6.951, -1.229], [0.0, 6.951, -1.229], [2.007, 10.427, 1.229], [6.02, 10.427, 1.229], [4.013, 13.902, 1.229], [2.007, 3.476, 1.229], [8.027, 13.902, 1.229], [6.02, 3.476, 1.229], [4.013, 6.951, 1.229], [8.027, 6.951, 1.229], [4.013, 11.585, 2.048], [0.0, 11.585, 2.048], [6.02, 1.158, 2.048], [4.013, 4.634, 2.048], [2.007, 1.158, 2.048], [0.0, 4.634, 2.048], [6.02, 8.11, 2.048], [2.007, 8.11, 2.048], [4.013, 11.585, 4.506], [8.027, 11.585, 4.506], [6.02, 1.158, 4.506], [4.013, 4.634, 4.506], [2.007, 1.158, 4.506], [8.027, 4.634, 4.506], [6.02, 8.11, 4.506], [2.007, 8.11, 4.506], [6.02, 12.744, 5.325], [2.007, 12.744, 5.325], [0.0, 2.317, 5.325], [6.02, 5.793, 5.325], [4.013, 2.317, 5.325], [2.007, 5.793, 5.325], [0.0, 9.268, 5.325], [4.013, 9.268, 5.325], [1.991, 12.752, 7.776], [1.985, 5.757, 7.764], [0.018, 9.276, 7.78], [4.043, 9.207, 7.796], [6.069, 12.796, 7.771], [3.95, 2.327, 7.801], [0.05, 2.304, 7.809], [6.018, 5.769, 7.86], [2.055, 10.419, 8.539], [6.058, 10.484, 8.604], [3.99, 13.882, 8.597], [0.04, 6.984, 8.651], [5.999, 3.403, 8.652], [0.08, 0.027, 8.768], [3.953, 6.844, 8.761], [1.996, 3.496, 8.776], [6.163, 11.471, 10.926], [2.293, 9.92, 10.906], [6.351, 0.508, 11.05], [4.91, 8.753, 11.036], [3.49, 13.795, 11.011], [5.59, 3.981, 11.06], [0.712, 6.921, 11.048], [1.312, 1.085, 11.166], [3.247, 6.215, 11.245], [2.076, 3.818, 11.33], [7.799, 4.826, 11.782], [0.154, 10.36, 11.943], [3.71, 11.424, 12.438], [7.008, 8.078, 12.898], [5.341, 2.52, 13.08], [0.441, 13.71, 13.126], [1.938, 8.383, 13.477], [5.117, 5.647, 13.579], [0.257, 2.828, 13.792], [3.352, 0.195, 13.813], [6.428, 11.349, 13.901], [3.135, 3.367, 13.945], [1.472, 11.544, 13.963], [0.148, 5.996, 14.02], [4.809, 8.893, 14.043], [6.319, 0.467, 14.13], [3.563, 10.772, 15.954], [3.82, 7.563, 15.92], [6.899, 7.989, 15.988], [2.1, 5.218, 16.024], [7.002, 4.866, 15.99], [0.546, 10.411, 16.012], [2.224, 2.064, 16.032], [5.259, 2.514, 16.085], [5.322, 13.179, 16.063], [0.44, 13.591, 16.11], [1.619, 11.631, 18.069], [3.219, 3.321, 18.08], [4.813, 8.843, 18.016], [6.412, 0.527, 18.083], [8.047, 6.091, 18.051], [3.389, 0.173, 18.089], [5.01, 5.735, 18.068], [6.58, 11.271, 18.039], [0.181, 2.973, 18.045], [1.808, 8.5, 18.038], [0.593, 10.419, 20.127], [2.193, 2.093, 20.117], [3.806, 7.661, 20.141], [5.413, 13.194, 20.13], [7.018, 4.888, 20.139], [6.836, 8.007, 20.12], [0.429, 13.542, 20.111], [2.027, 5.234, 20.127], [3.638, 10.764, 20.126], [5.248, 2.447, 20.13], [1.614, 11.629, 22.21], [3.23, 3.313, 22.168], [4.816, 8.875, 22.241], [6.45, 0.512, 22.17], [8.037, 6.108, 22.201], [3.393, 0.16, 22.176], [4.994, 5.756, 22.236], [6.606, 11.28, 22.223], [0.193, 2.965, 22.189], [1.774, 8.523, 22.222], [0.59, 10.43, 24.326], [2.228, 2.064, 24.186], [3.764, 7.661, 24.31], [5.425, 13.206, 24.234], [7.042, 4.892, 24.28], [6.824, 8.015, 24.362], [0.414, 13.553, 24.269], [2.022, 5.216, 24.277], [3.583, 10.778, 24.341], [5.287, 2.439, 24.202]]}, "structure_relaxed_in_r2scan": {"lattice_angstrom": [[8.027, 0.0, 0.0], [0.0, 13.902, 0.0], [-0.543, 0.975, 39.906]], "species": ["Y", "Ga", "Y", "Y", "Y", "Ga", "Ga", "Ga", "Ga", "Y", "Ga", "Ga", "Ge", "Y", "Y", "Ga", "Ga", "Y", "Y", "Y", "Ge", "Ge", "Ge", "Ge", "Ge", "Ge", "Ge", "Ge", "Ge", "Ge", "Ge", "Ge", "Ge", "Ge", "Ge", "Ge", "Ge", "Ge", "Ge", "Ge", "Ge", "Ge", "Ge", "Ge", "Ge", "Ge", "Ge", "Ge", "Ge", "Ge", "Ge", "Ge", "Ge", "Ge", "Ge", "Ge", "Ge", "Ge", "Ge", "Ge", "Ge", "Ge", "Ge", "Ge", "Ge", "Ge", "Ge", "Ge", "Ge", "Ge", "Ge", "Ge", "Ge", "Ge", "Ge", "Ge", "Ge", "Ge", "Ge", "Ge", "Ge", "Ge", "Ge", "Ge", "Ge", "Ge", "Ge", "Ge", "Ge", "Ge", "Ge", "Ge", "Ge", "Ge", "Ge", "Ge", "Ge", "Ge", "Ge", "Ge", "Ge", "Ge", "Ge", "Ge", "Ge", "Ge", "Ge", "Ge", "Ge", "Ge", "Ge", "Ge", "Ge", "Ge", "Ge", "Ge", "Ge", "Ge", "Ge", "Ge", "Ge", "Y", "Y", "Ge", "Ge", "Ge", "Ge", "Ge", "Ga", "Ge", "Ge", "Ge", "Ge", "Ge", "Ge", "Y", "Y", "Y", "Y", "Y", "Ge", "Ga", "Ga", "Ga", "Ga", "Y", "Ga", "Y", "Y", "Ga", "Ga", "Ga", "Y", "Ga", "Y", "Ga", "Ga", "Ga", "Ga", "Ga", "Y", "Y", "Y", "Y", "Y", "Ga", "Ga", "Ga", "Ga", "Ga", "Y", "Y", "Y", "Y", "Y", "Ga", "Ga", "Ga", "Ga", "Ga", "Y", "Y", "Y", "Y", "Y", "Ga", "Ga", "Ga", "Ga", "Ga", "Y", "Y", "Y", "Y", "Y"], "cartesian_positions_angstrom": [[3.905, 13.083, -13.732], [3.837, 2.271, -13.72], [5.462, 4.751, -13.635], [7.078, 10.304, -13.674], [0.751, 1.885, -13.722], [0.579, 5.12, -13.59], [7.008, 13.482, -13.614], [5.281, 7.887, -13.5], [2.096, 10.712, -13.53], [2.295, 7.52, -13.523], [7.709, 3.675, -11.719], [5.974, 12.25, -11.747], [2.743, 1.143, -11.721], [7.288, 7.004, -11.504], [2.647, 4.021, -11.494], [1.171, 9.366, -11.401], [4.107, 6.625, -11.328], [0.965, 12.563, -11.353], [4.043, 9.908, -11.297], [5.749, 1.427, -11.174], [5.561, 4.405, -10.816], [6.864, 10.078, -10.825], [3.832, 13.004, -10.764], [7.978, 0.048, -8.898], [1.956, 10.385, -8.832], [4.046, 6.999, -8.741], [0.067, 6.903, -8.736], [1.887, 3.456, -8.762], [5.936, 3.618, -8.495], [3.961, 13.854, -8.478], [6.13, 10.338, -8.472], [6.031, 1.172, -7.845], [0.044, 11.685, -7.816], [1.995, 8.11, -7.826], [1.904, 1.186, -7.81], [4.001, 11.487, -7.8], [3.844, 4.683, -7.773], [6.104, 8.0, -7.756], [0.021, 4.662, -7.743], [6.02, 8.11, -5.325], [2.007, 8.11, -5.325], [8.027, 11.585, -5.325], [6.02, 1.158, -5.325], [4.013, 11.585, -5.325], [2.007, 1.158, -5.325], [8.027, 4.634, -5.325], [4.013, 4.634, -5.325], [0.0, 9.268, -4.506], [4.013, 9.268, -4.506], [2.007, 12.744, -4.506], [0.0, 2.317, -4.506], [6.02, 12.744, -4.506], [4.013, 2.317, -4.506], [2.007, 5.793, -4.506], [6.02, 5.793, -4.506], [8.027, 9.268, -2.048], [4.013, 9.268, -2.048], [2.007, 12.744, -2.048], [8.027, 2.317, -2.048], [6.02, 12.744, -2.048], [4.013, 2.317, -2.048], [2.007, 5.793, -2.048], [6.02, 5.793, -2.048], [2.007, 10.427, -1.229], [6.02, 10.427, -1.229], [4.013, 13.902, -1.229], [2.007, 3.476, -1.229], [0.0, 13.902, -1.229], [6.02, 3.476, -1.229], [4.013, 6.951, -1.229], [0.0, 6.951, -1.229], [2.007, 10.427, 1.229], [6.02, 10.427, 1.229], [4.013, 13.902, 1.229], [2.007, 3.476, 1.229], [8.027, 13.902, 1.229], [6.02, 3.476, 1.229], [4.013, 6.951, 1.229], [8.027, 6.951, 1.229], [4.013, 11.585, 2.048], [0.0, 11.585, 2.048], [6.02, 1.158, 2.048], [4.013, 4.634, 2.048], [2.007, 1.158, 2.048], [0.0, 4.634, 2.048], [6.02, 8.11, 2.048], [2.007, 8.11, 2.048], [4.013, 11.585, 4.506], [8.027, 11.585, 4.506], [6.02, 1.158, 4.506], [4.013, 4.634, 4.506], [2.007, 1.158, 4.506], [8.027, 4.634, 4.506], [6.02, 8.11, 4.506], [2.007, 8.11, 4.506], [6.02, 12.744, 5.325], [2.007, 12.744, 5.325], [0.0, 2.317, 5.325], [6.02, 5.793, 5.325], [4.013, 2.317, 5.325], [2.007, 5.793, 5.325], [0.0, 9.268, 5.325], [4.013, 9.268, 5.325], [1.995, 12.738, 7.769], [1.973, 5.752, 7.76], [0.03, 9.258, 7.788], [4.04, 9.2, 7.812], [6.067, 12.78, 7.786], [3.944, 2.332, 7.796], [0.027, 2.286, 7.809], [6.028, 5.78, 7.849], [2.057, 10.422, 8.559], [6.068, 10.464, 8.616], [3.984, 13.892, 8.6], [0.041, 6.976, 8.674], [5.984, 3.422, 8.641], [0.079, 0.004, 8.752], [3.949, 6.815, 8.738], [1.975, 3.482, 8.737], [6.182, 11.477, 10.92], [2.307, 9.96, 10.939], [6.306, 0.52, 11.044], [4.882, 8.718, 11.03], [3.477, 13.862, 11.03], [5.566, 4.045, 11.045], [0.747, 6.948, 11.069], [1.259, 1.041, 11.135], [3.374, 6.094, 11.201], [1.98, 3.817, 11.249], [7.755, 4.866, 11.794], [0.169, 10.378, 11.955], [3.737, 11.446, 12.477], [6.985, 8.104, 12.922], [5.367, 2.585, 13.072], [0.446, 13.725, 13.139], [1.916, 8.411, 13.492], [5.135, 5.658, 13.628], [0.254, 2.834, 13.794], [3.364, 0.222, 13.84], [6.443, 11.325, 13.923], [3.128, 3.394, 13.956], [1.454, 11.552, 13.956], [0.142, 5.989, 14.03], [4.783, 8.865, 14.015], [6.311, 0.456, 14.082], [3.573, 10.79, 15.927], [3.813, 7.576, 15.946], [6.906, 7.991, 15.981], [2.093, 5.202, 16.038], [7.0, 4.88, 16.011], [0.553, 10.415, 16.018], [2.219, 2.081, 16.024], [5.277, 2.515, 16.045], [5.354, 13.188, 16.06], [0.433, 13.598, 16.09], [1.606, 11.621, 18.061], [3.226, 3.298, 18.082], [4.81, 8.838, 18.011], [6.406, 0.516, 18.082], [8.054, 6.089, 18.062], [3.38, 0.163, 18.069], [5.002, 5.746, 18.073], [6.575, 11.28, 18.051], [0.175, 2.958, 18.053], [1.806, 8.497, 18.037], [0.59, 10.419, 20.119], [2.192, 2.094, 20.108], [3.803, 7.663, 20.136], [5.402, 13.195, 20.117], [7.009, 4.889, 20.131], [6.839, 8.013, 20.114], [0.433, 13.554, 20.106], [2.037, 5.234, 20.117], [3.645, 10.771, 20.102], [5.257, 2.448, 20.125], [1.628, 11.634, 22.2], [3.233, 3.305, 22.156], [4.828, 8.882, 22.241], [6.456, 0.52, 22.155], [8.035, 6.1, 22.198], [3.398, 0.157, 22.168], [4.987, 5.757, 22.216], [6.599, 11.286, 22.208], [0.172, 2.961, 22.177], [1.766, 8.521, 22.187], [0.586, 10.428, 24.298], [2.239, 2.078, 24.166], [3.753, 7.658, 24.271], [5.431, 13.223, 24.224], [7.012, 4.89, 24.258], [6.826, 8.017, 24.355], [0.419, 13.556, 24.232], [2.03, 5.213, 24.242], [3.59, 10.778, 24.32], [5.286, 2.432, 24.196]]}}, {"contact_face": "(010)", "contact_strains_percent": [6.7, -1.3], "area_angstrom2": 111.6, "formula": "Ga27Ge126Y32", "electron_barrier_eV": 0.46, "hole_barrier_eV": 0.19, "interface_energy_J_per_m2": 0.14, "rough_electron_barriers_at_the_semiconductors_upper_and_lower_faces_from_the_field_in_its_middle_eV": [0.54, 0.38], "k_mesh": [4, 2, 1], "largest_force_eV_per_angstrom": 0.067, "relaxation_settled": true, "thickest_mixed_layer_angstrom": 3.8, "contact_atoms": 59, "contact_atoms_over_3.6_angstrom_from_the_semiconductors": 30, "structure_from_the_learned_potential": {"lattice_angstrom": [[8.027, 0.0, 0.0], [0.0, 13.902, 0.0], [-2.362, 4.976, 38.569]], "species": ["Y", "Y", "Y", "Y", "Y", "Y", "Ga", "Ga", "Ga", "Ga", "Ga", "Ga", "Ga", "Ga", "Ga", "Ga", "Ga", "Ga", "Y", "Y", "Y", "Y", "Y", "Y", "Ge", "Ge", "Ge", "Ge", "Ge", "Ge", "Ge", "Ge", "Ge", "Ge", "Y", "Ge", "Ge", "Ge", "Ge", "Ge", "Ge", "Ge", "Ge", "Ge", "Ge", "Ge", "Ge", "Ge", "Ge", "Ge", "Ge", "Ge", "Ge", "Ge", "Ge", "Ge", "Ge", "Ge", "Ge", "Ge", "Ge", "Ge", "Ge", "Ge", "Ge", "Ge", "Ge", "Ge", "Ge", "Ge", "Ge", "Ge", "Ge", "Ge", "Ge", "Ge", "Ge", "Ge", "Ge", "Ge", "Ge", "Ge", "Ge", "Ge", "Ge", "Ge", "Ge", "Ge", "Ge", "Ge", "Ge", "Ge", "Ge", "Ge", "Ge", "Ge", "Ge", "Ge", "Ge", "Ge", "Ge", "Ge", "Ge", "Ge", "Ge", "Ge", "Ge", "Ge", "Ge", "Ge", "Ge", "Ge", "Ge", "Ge", "Ge", "Ge", "Ge", "Ge", "Ge", "Ge", "Ge", "Ge", "Ge", "Ge", "Ge", "Ge", "Ge", "Ge", "Ge", "Ge", "Ge", "Ge", "Ge", "Ge", "Ge", "Ge", "Ge", "Ge", "Ge", "Y", "Ge", "Ge", "Ge", "Ge", "Ge", "Ge", "Ge", "Ge", "Y", "Ge", "Y", "Y", "Y", "Y", "Y", "Ga", "Ga", "Ge", "Ga", "Ge", "Ge", "Y", "Y", "Y", "Y", "Ga", "Ga", "Ga", "Ga", "Ga", "Ga", "Y", "Y", "Ga", "Ga", "Ga", "Ga", "Ga", "Ga", "Y", "Y", "Y", "Y", "Y", "Y"], "cartesian_positions_angstrom": [[2.17, 13.654, -16.864], [6.114, 13.662, -16.849], [6.19, 4.401, -16.671], [2.14, 4.383, -16.624], [2.133, 8.965, -16.559], [6.176, 8.963, -16.558], [0.138, 11.372, -16.188], [0.197, 2.089, -16.162], [4.076, 2.05, -16.075], [4.112, 11.337, -16.029], [4.173, 6.63, -15.905], [0.15, 6.637, -15.853], [6.159, 2.072, -14.723], [6.189, 11.37, -14.652], [2.072, 11.348, -14.594], [2.182, 6.714, -14.375], [6.16, 6.718, -14.36], [2.125, 2.02, -14.411], [0.078, 13.755, -14.051], [4.109, 13.636, -13.792], [4.171, 4.244, -13.665], [0.268, 4.34, -13.526], [4.137, 9.075, -13.444], [0.164, 9.243, -13.37], [6.895, 2.103, -12.32], [6.994, 11.803, -12.272], [1.561, 12.174, -12.199], [2.205, 6.125, -11.873], [6.083, 5.965, -11.892], [4.178, 11.425, -11.725], [2.614, 3.75, -11.166], [2.15, 9.998, -11.164], [6.088, 9.813, -11.133], [0.068, 7.242, -11.119], [1.534, 1.174, -11.158], [5.409, 3.639, -11.026], [4.188, 7.376, -11.02], [6.655, -0.007, -11.025], [4.188, 13.766, -10.898], [2.078, 3.543, -8.705], [2.023, 10.359, -8.702], [7.948, 13.895, -8.727], [6.065, 10.357, -8.689], [0.035, 6.965, -8.654], [5.987, 3.491, -8.626], [4.064, 6.998, -8.592], [3.963, 13.846, -8.484], [0.021, 4.643, -7.85], [1.955, 1.197, -7.809], [0.026, 11.569, -7.847], [4.027, 11.489, -7.795], [2.025, 8.097, -7.768], [4.039, 4.681, -7.759], [5.993, 1.164, -7.762], [6.075, 8.1, -7.75], [6.02, 8.11, -5.325], [2.007, 8.11, -5.325], [8.027, 11.585, -5.325], [6.02, 1.158, -5.325], [4.013, 11.585, -5.325], [2.007, 1.158, -5.325], [8.027, 4.634, -5.325], [4.013, 4.634, -5.325], [0.0, 9.268, -4.506], [4.013, 9.268, -4.506], [2.007, 12.744, -4.506], [0.0, 2.317, -4.506], [6.02, 12.744, -4.506], [4.013, 2.317, -4.506], [2.007, 5.793, -4.506], [6.02, 5.793, -4.506], [8.027, 9.268, -2.048], [4.013, 9.268, -2.048], [2.007, 12.744, -2.048], [8.027, 2.317, -2.048], [6.02, 12.744, -2.048], [4.013, 2.317, -2.048], [2.007, 5.793, -2.048], [6.02, 5.793, -2.048], [2.007, 10.427, -1.229], [6.02, 10.427, -1.229], [4.013, 13.902, -1.229], [2.007, 3.476, -1.229], [0.0, 13.902, -1.229], [6.02, 3.476, -1.229], [4.013, 6.951, -1.229], [0.0, 6.951, -1.229], [2.007, 10.427, 1.229], [6.02, 10.427, 1.229], [4.013, 13.902, 1.229], [2.007, 3.476, 1.229], [8.027, 13.902, 1.229], [6.02, 3.476, 1.229], [4.013, 6.951, 1.229], [8.027, 6.951, 1.229], [4.013, 11.585, 2.048], [0.0, 11.585, 2.048], [6.02, 1.158, 2.048], [4.013, 4.634, 2.048], [2.007, 1.158, 2.048], [0.0, 4.634, 2.048], [6.02, 8.11, 2.048], [2.007, 8.11, 2.048], [4.013, 11.585, 4.506], [8.027, 11.585, 4.506], [6.02, 1.158, 4.506], [4.013, 4.634, 4.506], [2.007, 1.158, 4.506], [8.027, 4.634, 4.506], [6.02, 8.11, 4.506], [2.007, 8.11, 4.506], [6.02, 12.744, 5.325], [2.007, 12.744, 5.325], [0.0, 2.317, 5.325], [6.02, 5.793, 5.325], [4.013, 2.317, 5.325], [2.007, 5.793, 5.325], [0.0, 9.268, 5.325], [4.013, 9.268, 5.325], [6.018, 12.631, 7.819], [1.985, 12.685, 7.79], [3.99, 2.327, 7.783], [8.012, 2.349, 7.787], [8.029, 9.218, 7.742], [6.022, 5.839, 7.787], [2.057, 5.842, 7.77], [4.063, 9.227, 7.858], [4.007, 13.87, 8.563], [7.99, -0.006, 8.546], [5.992, 3.52, 8.568], [1.993, 3.536, 8.598], [1.978, 10.353, 8.624], [6.115, 10.32, 8.812], [4.064, 6.942, 8.785], [0.014, 6.954, 8.685], [3.934, 13.882, 11.023], [7.878, -0.009, 10.997], [5.922, 3.498, 11.023], [1.944, 3.729, 11.063], [2.437, 6.728, 11.147], [1.506, 10.301, 11.065], [6.831, 9.845, 11.274], [5.479, 6.032, 11.68], [3.86, 2.318, 11.778], [8.026, 2.308, 11.788], [1.859, 12.698, 11.872], [5.919, 12.858, 12.174], [7.56, 7.296, 11.187], [4.138, 10.502, 12.776], [3.506, 7.782, 13.676], [3.967, 4.506, 13.624], [7.747, 4.633, 13.339], [8.748, 9.052, 13.66], [7.982, 0.504, 14.092], [3.819, 0.509, 14.055], [5.957, 7.128, 14.195], [1.719, 6.29, 14.615], [1.875, 11.946, 14.256], [5.918, 12.17, 14.624], [1.792, 2.992, 14.774], [5.888, 2.801, 14.852], [3.851, 7.273, 16.526], [3.735, 11.597, 16.533], [7.934, 11.64, 16.603], [7.754, 7.164, 16.6], [5.841, 9.417, 17.403], [5.79, 4.754, 16.899], [5.797, -0.024, 17.1], [1.724, 9.357, 17.295], [1.861, 4.824, 16.942], [1.808, 0.052, 17.344], [7.898, 2.412, 16.816], [3.766, 2.38, 16.796], [7.83, 9.388, 18.969], [7.835, 4.758, 18.645], [7.763, 0.024, 18.872], [3.758, 9.396, 18.879], [3.814, 4.737, 18.684], [3.852, 0.026, 18.887], [5.804, 7.047, 19.442], [5.815, 2.36, 19.484], [5.809, 11.661, 19.575], [1.804, 7.059, 19.459], [1.806, 2.355, 19.582], [1.798, 11.674, 19.58]]}, "structure_relaxed_in_r2scan": {"lattice_angstrom": [[8.027, 0.0, 0.0], [0.0, 13.902, 0.0], [-2.39, 4.983, 38.517]], "species": ["Y", "Y", "Y", "Y", "Y", "Y", "Ga", "Ga", "Ga", "Ga", "Ga", "Ga", "Ga", "Ga", "Ga", "Ga", "Ga", "Ga", "Y", "Y", "Y", "Y", "Y", "Y", "Ge", "Ge", "Ge", "Ge", "Ge", "Ge", "Ge", "Ge", "Ge", "Ge", "Y", "Ge", "Ge", "Ge", "Ge", "Ge", "Ge", "Ge", "Ge", "Ge", "Ge", "Ge", "Ge", "Ge", "Ge", "Ge", "Ge", "Ge", "Ge", "Ge", "Ge", "Ge", "Ge", "Ge", "Ge", "Ge", "Ge", "Ge", "Ge", "Ge", "Ge", "Ge", "Ge", "Ge", "Ge", "Ge", "Ge", "Ge", "Ge", "Ge", "Ge", "Ge", "Ge", "Ge", "Ge", "Ge", "Ge", "Ge", "Ge", "Ge", "Ge", "Ge", "Ge", "Ge", "Ge", "Ge", "Ge", "Ge", "Ge", "Ge", "Ge", "Ge", "Ge", "Ge", "Ge", "Ge", "Ge", "Ge", "Ge", "Ge", "Ge", "Ge", "Ge", "Ge", "Ge", "Ge", "Ge", "Ge", "Ge", "Ge", "Ge", "Ge", "Ge", "Ge", "Ge", "Ge", "Ge", "Ge", "Ge", "Ge", "Ge", "Ge", "Ge", "Ge", "Ge", "Ge", "Ge", "Ge", "Ge", "Ge", "Ge", "Ge", "Ge", "Ge", "Ge", "Y", "Ge", "Ge", "Ge", "Ge", "Ge", "Ge", "Ge", "Ge", "Y", "Ge", "Y", "Y", "Y", "Y", "Y", "Ga", "Ga", "Ge", "Ga", "Ge", "Ge", "Y", "Y", "Y", "Y", "Ga", "Ga", "Ga", "Ga", "Ga", "Ga", "Y", "Y", "Ga", "Ga", "Ga", "Ga", "Ga", "Ga", "Y", "Y", "Y", "Y", "Y", "Y"], "cartesian_positions_angstrom": [[2.18, 13.666, -16.804], [6.144, 13.691, -16.778], [6.184, 4.386, -16.653], [2.154, 4.374, -16.593], [2.146, 8.984, -16.524], [6.193, 8.987, -16.492], [0.128, 11.363, -16.143], [0.191, 2.091, -16.124], [4.134, 2.059, -16.024], [4.143, 11.357, -16.029], [4.177, 6.614, -15.902], [0.146, 6.585, -15.89], [6.197, 2.13, -14.619], [6.18, 11.392, -14.564], [2.103, 11.357, -14.606], [2.162, 6.774, -14.388], [6.174, 6.777, -14.363], [2.139, 2.066, -14.425], [0.092, 13.762, -13.986], [4.079, 13.618, -13.765], [4.173, 4.299, -13.631], [0.241, 4.366, -13.499], [4.15, 9.1, -13.416], [0.193, 9.234, -13.335], [7.012, 2.116, -12.221], [7.098, 11.801, -12.192], [1.628, 12.188, -12.224], [2.183, 6.113, -11.887], [6.095, 6.014, -11.894], [4.271, 11.376, -11.649], [2.58, 3.746, -11.196], [2.194, 10.008, -11.154], [6.177, 9.779, -11.1], [0.078, 7.252, -11.094], [1.663, 1.127, -11.063], [5.454, 3.653, -11.049], [4.159, 7.362, -11.024], [6.733, -0.005, -10.982], [4.284, 13.729, -10.871], [2.051, 3.57, -8.72], [2.023, 10.363, -8.699], [7.89, 13.865, -8.675], [6.055, 10.348, -8.673], [0.024, 6.966, -8.64], [5.973, 3.518, -8.633], [4.04, 6.983, -8.599], [3.954, 13.838, -8.469], [0.001, 4.65, -7.842], [1.931, 1.208, -7.841], [0.017, 11.536, -7.832], [4.019, 11.487, -7.788], [2.017, 8.1, -7.763], [4.018, 4.677, -7.758], [5.958, 1.195, -7.766], [6.05, 8.088, -7.746], [6.02, 8.11, -5.325], [2.007, 8.11, -5.325], [8.027, 11.585, -5.325], [6.02, 1.158, -5.325], [4.013, 11.585, -5.325], [2.007, 1.158, -5.325], [8.027, 4.634, -5.325], [4.013, 4.634, -5.325], [0.0, 9.268, -4.506], [4.013, 9.268, -4.506], [2.007, 12.744, -4.506], [0.0, 2.317, -4.506], [6.02, 12.744, -4.506], [4.013, 2.317, -4.506], [2.007, 5.793, -4.506], [6.02, 5.793, -4.506], [8.027, 9.268, -2.048], [4.013, 9.268, -2.048], [2.007, 12.744, -2.048], [8.027, 2.317, -2.048], [6.02, 12.744, -2.048], [4.013, 2.317, -2.048], [2.007, 5.793, -2.048], [6.02, 5.793, -2.048], [2.007, 10.427, -1.229], [6.02, 10.427, -1.229], [4.013, 13.902, -1.229], [2.007, 3.476, -1.229], [0.0, 13.902, -1.229], [6.02, 3.476, -1.229], [4.013, 6.951, -1.229], [0.0, 6.951, -1.229], [2.007, 10.427, 1.229], [6.02, 10.427, 1.229], [4.013, 13.902, 1.229], [2.007, 3.476, 1.229], [8.027, 13.902, 1.229], [6.02, 3.476, 1.229], [4.013, 6.951, 1.229], [8.027, 6.951, 1.229], [4.013, 11.585, 2.048], [0.0, 11.585, 2.048], [6.02, 1.158, 2.048], [4.013, 4.634, 2.048], [2.007, 1.158, 2.048], [0.0, 4.634, 2.048], [6.02, 8.11, 2.048], [2.007, 8.11, 2.048], [4.013, 11.585, 4.506], [8.027, 11.585, 4.506], [6.02, 1.158, 4.506], [4.013, 4.634, 4.506], [2.007, 1.158, 4.506], [8.027, 4.634, 4.506], [6.02, 8.11, 4.506], [2.007, 8.11, 4.506], [6.02, 12.744, 5.325], [2.007, 12.744, 5.325], [0.0, 2.317, 5.325], [6.02, 5.793, 5.325], [4.013, 2.317, 5.325], [2.007, 5.793, 5.325], [0.0, 9.268, 5.325], [4.013, 9.268, 5.325], [6.028, 12.634, 7.82], [1.984, 12.687, 7.794], [4.005, 2.306, 7.783], [8.025, 2.345, 7.788], [8.058, 9.214, 7.749], [6.03, 5.82, 7.775], [2.098, 5.828, 7.763], [4.065, 9.261, 7.843], [4.01, 13.853, 8.547], [7.997, -0.007, 8.542], [6.001, 3.503, 8.564], [2.016, 3.522, 8.584], [1.987, 10.375, 8.652], [6.133, 10.322, 8.79], [4.105, 6.983, 8.744], [0.035, 6.932, 8.652], [3.939, 13.855, 11.017], [7.855, -0.011, 11.012], [5.942, 3.472, 11.019], [1.962, 3.708, 11.047], [2.443, 6.652, 11.041], [1.496, 10.325, 11.114], [6.864, 9.804, 11.263], [5.486, 6.02, 11.578], [3.862, 2.284, 11.756], [8.057, 2.31, 11.778], [1.85, 12.708, 11.93], [5.895, 12.846, 12.224], [7.569, 7.3, 11.148], [4.212, 10.463, 12.877], [3.485, 7.639, 13.641], [4.052, 4.49, 13.52], [7.699, 4.655, 13.293], [8.808, 8.918, 13.664], [7.993, 0.499, 14.063], [3.703, 0.5, 14.047], [5.961, 7.082, 14.131], [1.758, 6.106, 14.707], [1.814, 11.797, 14.295], [5.845, 12.407, 14.7], [1.784, 3.336, 14.875], [5.892, 2.798, 14.824], [3.855, 7.245, 16.52], [3.738, 11.652, 16.561], [7.897, 11.644, 16.561], [7.746, 7.111, 16.557], [5.841, 9.428, 17.364], [5.778, 4.773, 16.986], [5.782, 0.035, 17.156], [1.686, 9.347, 17.22], [1.833, 4.856, 17.138], [1.8, 0.135, 17.284], [7.889, 2.463, 16.804], [3.766, 2.434, 16.778], [7.828, 9.388, 18.95], [7.779, 4.776, 18.704], [7.783, 0.048, 18.854], [3.732, 9.387, 18.821], [3.822, 4.754, 18.734], [3.81, 0.046, 18.89], [5.796, 7.062, 19.423], [5.804, 2.385, 19.487], [5.796, 11.692, 19.499], [1.79, 7.07, 19.454], [1.805, 2.403, 19.544], [1.788, 11.685, 19.523]]}}], "notes_on_the_results": {"notes": ["at hole barriers under 0.02 eV the Fermi level is inside r²SCAN's own valence band, whose holes may hold the barrier up", "in all of its cells the two crystals have mixed, so the interface isn't abrupt: the barrier there is that of the mixed layer found, and not of the contact's own crystal and face, and the interface energy includes the heat of that reaction, as far as this thin cell and short search let it go", "the search could add or remove atoms at the chemical potentials given, as if from a reservoir, and the interface energy includes what that gained; had the two crystals been their only source, with pure elements left over, the same cells would give 0.40 J/m², or less if those elements reacted in turn"]}, "run_times": ["structure search with the learned potential PET-MAD, 4 runs (167 to 195 atoms): 582 to 800 s each on 16 vCPUs (AMD EPYC, Intel Xeon).", "r²SCAN relaxation in our DFT code, 3 runs (172 to 195 atoms): 109 to 213 s each on 60 vCPUs (Intel Xeon).", "r²SCAN single point in our DFT code (172 atoms): 643 s on 60 vCPUs (Intel Xeon).", "r²SCAN relaxation in our DFT code (167 atoms): 230 s on 16 vCPUs (AMD EPYC).", "r²SCAN single point in our DFT code, 3 runs (167 to 195 atoms): 97 to 139 s each on 60 vCPUs (AMD EPYC, Intel Xeon)."]}